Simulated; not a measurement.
{"series": "Fluorite oxides with 1 uncompensated anion vacancy, in a cell of 32 formula units, as a (111) film at 0% strain", "what_changes": "the host", "about": "These values are gathered from the members' own records, and the series may have further members that aren't given here. A pair of members is compared in the methods that have both. The methods disagree on it if two put it in opposite orders, each by more than any stated margin, and it's otherwise too close to tell if one is within that margin. Signs are counted likewise. A percentage is null where the mean size is within the margin. Agreement between methods doesn't show that they're right.", "quantities": [{"quantity": "the monoclinic (P2₁/c) phase's energy over that of the polar phase in the film's named orientation, in meV per formula unit", "methods_and_checks": ["DFT, from structures that the learned potential PET-MAD proposed. Each semilocal functional has its own relaxations, and any other method is a single point on those of r²SCAN+rVV10. A film is a bulk cell, strained from its own composition's stress-free polar phase. This phase takes its lowest orientation on that plane in r²SCAN+rVV10, while the polar one that it's set against isn't turned. The other methods mostly keep that orientation, which needn't be their lowest. The nearest checks against measurements follow, for r²SCAN+rVV10. The tetragonal phase's energy over the monoclinic's at 0 K, against the heats of that change in hot HfO2 and ZrO2: 28% too high on 2 values (mark 30%); the change is 98% off. This missed our marks. Whether the dopants with which one lab found a high remanent polarisation (Y, La, Sr, Ba, Nd, Sm and Er) favour polar over monoclinic HfO2, at 6.25%, more than those with a low one (Al, Ga, In, Mg, Co and Ni): 42 of 42 pairs go the right way. This met our marks. The order within either group wasn't tested. Which way HfO2's phases move with more Y, Sr, Ba, Mg or Ce, against experiment: 5 of 6 go the right way. This met our marks. The wrong one is Mg's."], "members": [{"member": "Hf0.5Zr0.5O2", "note": "Its own record lists a doubt. The cell that is listed as the monoclinic phase is strongly distorted, and lies 32% of the way to the tetragonal phase.", "r²SCAN": 31.8, "PBEsol": 41.5, "LDA": 63.3, "HSE06": 17.5}, {"member": "HfO2", "note": "Its own record lists a doubt. The cell that is listed as the monoclinic phase is strongly distorted, and lies 28% of the way to the tetragonal phase.", "r²SCAN": 29.4, "PBEsol": 40.1, "LDA": 62.4, "HSE06": 13.6}, {"member": "ZrO2", "note": "Its own record lists a doubt. The cell that is listed as the monoclinic phase is strongly distorted, and lies 39% of the way to the tetragonal phase.", "r²SCAN": 32.2, "PBEsol": 41.1, "LDA": 61.5, "HSE06": 20.4}]}, {"quantity": "the tetragonal (P4₂/nmc) phase's energy over that of the polar phase in the film's named orientation, in meV per formula unit", "methods_and_checks": ["DFT, from structures that the learned potential PET-MAD proposed. Each semilocal functional has its own relaxations, and any other method is a single point on those of r²SCAN+rVV10. A film is a bulk cell, strained from its own composition's stress-free polar phase. This phase takes its lowest orientation on that plane in r²SCAN+rVV10, while the polar one that it's set against isn't turned. The other methods mostly keep that orientation, which needn't be their lowest. The nearest checks against measurements follow, for r²SCAN+rVV10. The tetragonal phase's energy over the monoclinic's at 0 K, against the heats of that change in hot HfO2 and ZrO2: 28% too high on 2 values (mark 30%); the change is 98% off. This missed our marks. Whether the dopants with which one lab found a high remanent polarisation (Y, La, Sr, Ba, Nd, Sm and Er) favour polar over monoclinic HfO2, at 6.25%, more than those with a low one (Al, Ga, In, Mg, Co and Ni): 42 of 42 pairs go the right way. This met our marks. The order within either group wasn't tested. Which way HfO2's phases move with more Y, Sr, Ba, Mg or Ce, against experiment: 5 of 6 go the right way. This met our marks. The wrong one is Mg's."], "members": [{"member": "Hf0.5Zr0.5O2", "r²SCAN+rVV10": 52.1, "r²SCAN": 54.3, "PBEsol": 49.7, "LDA": 39.3, "HSE06": 52.1}, {"member": "HfO2", "r²SCAN+rVV10": 78.2, "r²SCAN": 79.4, "PBEsol": 73.4, "LDA": 67.0, "HSE06": 74.0}, {"member": "ZrO2", "r²SCAN+rVV10": 24.8, "r²SCAN": 28.2, "PBEsol": 25.2, "LDA": 10.5, "HSE06": 29.4}], "agreement": {"margin": 2.0, "all methods": {"on_each_member's_sign": {"agree": 3, "disagree": 0}, "on_each_pair's_order": {"agree": 3, "disagree": 0}}, "r²SCAN against r²SCAN+rVV10": {"on_each_member's_sign": {"agree": 3, "disagree": 0}, "on_each_pair's_order": {"agree": 3, "disagree": 0}, "mean_difference": 2.27, "mean_absolute_difference_as_percent_of_the_mean_size": 4.4, "mean_absolute_difference_in_changes_between_members_as_percent_of_their_mean_size": 4.1}, "PBEsol against r²SCAN+rVV10": {"on_each_member's_sign": {"agree": 3, "disagree": 0}, "on_each_pair's_order": {"agree": 3, "disagree": 0}, "mean_difference": -2.27, "mean_absolute_difference_as_percent_of_the_mean_size": 4.9, "mean_absolute_difference_in_changes_between_members_as_percent_of_their_mean_size": 9.7}, "LDA against r²SCAN+rVV10": {"on_each_member's_sign": {"agree": 3, "disagree": 0}, "on_each_pair's_order": {"agree": 3, "disagree": 0}, "mean_difference": -12.8, "mean_absolute_difference_as_percent_of_the_mean_size": 24.7, "mean_absolute_difference_in_changes_between_members_as_percent_of_their_mean_size": 5.8}, "HSE06 against r²SCAN+rVV10": {"on_each_member's_sign": {"agree": 3, "disagree": 0}, "on_each_pair's_order": {"agree": 3, "disagree": 0}, "mean_difference": 0.133, "mean_absolute_difference_as_percent_of_the_mean_size": 5.7, "mean_absolute_difference_in_changes_between_members_as_percent_of_their_mean_size": 16.5}}}, {"quantity": "the best-oriented polar phase's energy over that of the polar phase in the film's named orientation, in meV per formula unit", "methods_and_checks": ["DFT, from structures that the learned potential PET-MAD proposed. Each semilocal functional has its own relaxations, and any other method is a single point on those of r²SCAN+rVV10. A film is a bulk cell, strained from its own composition's stress-free polar phase. This phase takes its lowest orientation on that plane in r²SCAN+rVV10, while the polar one that it's set against isn't turned. The other methods mostly keep that orientation, which needn't be their lowest. The nearest checks against measurements follow, for r²SCAN+rVV10. The tetragonal phase's energy over the monoclinic's at 0 K, against the heats of that change in hot HfO2 and ZrO2: 28% too high on 2 values (mark 30%); the change is 98% off. This missed our marks. Whether the dopants with which one lab found a high remanent polarisation (Y, La, Sr, Ba, Nd, Sm and Er) favour polar over monoclinic HfO2, at 6.25%, more than those with a low one (Al, Ga, In, Mg, Co and Ni): 42 of 42 pairs go the right way. This met our marks. The order within either group wasn't tested. Which way HfO2's phases move with more Y, Sr, Ba, Mg or Ce, against experiment: 5 of 6 go the right way. This met our marks. The wrong one is Mg's."], "members": [{"member": "Hf0.5Zr0.5O2", "r²SCAN+rVV10": 0.0, "r²SCAN": 0.0, "PBEsol": 0.0, "LDA": 0.0, "HSE06": 0.0}, {"member": "HfO2", "r²SCAN+rVV10": 0.0, "r²SCAN": 0.0, "PBEsol": 0.0, "LDA": 0.0, "HSE06": 0.2}, {"member": "ZrO2", "r²SCAN+rVV10": 0.0, "r²SCAN": 0.0, "PBEsol": 0.0, "LDA": 0.0, "HSE06": 0.0}], "agreement": {"margin": 2.0, "all methods": {"on_each_member's_sign": {"agree": 0, "disagree": 0, "too_close_to_tell": 3}, "on_each_pair's_order": {"agree": 0, "disagree": 0, "too_close_to_tell": 3}}, "r²SCAN against r²SCAN+rVV10": {"on_each_member's_sign": {"agree": 0, "disagree": 0, "too_close_to_tell": 3}, "on_each_pair's_order": {"agree": 0, "disagree": 0, "too_close_to_tell": 3}, "mean_difference": 0.0, "mean_absolute_difference_as_percent_of_the_mean_size": null, "mean_absolute_difference_in_changes_between_members_as_percent_of_their_mean_size": null}, "PBEsol against r²SCAN+rVV10": {"on_each_member's_sign": {"agree": 0, "disagree": 0, "too_close_to_tell": 3}, "on_each_pair's_order": {"agree": 0, "disagree": 0, "too_close_to_tell": 3}, "mean_difference": 0.0, "mean_absolute_difference_as_percent_of_the_mean_size": null, "mean_absolute_difference_in_changes_between_members_as_percent_of_their_mean_size": null}, "LDA against r²SCAN+rVV10": {"on_each_member's_sign": {"agree": 0, "disagree": 0, "too_close_to_tell": 3}, "on_each_pair's_order": {"agree": 0, "disagree": 0, "too_close_to_tell": 3}, "mean_difference": 0.0, "mean_absolute_difference_as_percent_of_the_mean_size": null, "mean_absolute_difference_in_changes_between_members_as_percent_of_their_mean_size": null}, "HSE06 against r²SCAN+rVV10": {"on_each_member's_sign": {"agree": 0, "disagree": 0, "too_close_to_tell": 3}, "on_each_pair's_order": {"agree": 0, "disagree": 0, "too_close_to_tell": 3}, "mean_difference": 0.0667, "mean_absolute_difference_as_percent_of_the_mean_size": null, "mean_absolute_difference_in_changes_between_members_as_percent_of_their_mean_size": null}}}, {"quantity": "the polar phase's gap, in eV", "methods_and_checks": ["DFT, from structures that the learned potential PET-MAD proposed. Each semilocal functional has its own relaxations, and any other method is a single point on those of r²SCAN+rVV10. A film is a bulk cell, strained from its own composition's stress-free polar phase. The gap counts a defect's level. The nearest checks against measurements follow. The HSE06 gap, against a film of Hf0.5Zr0.5O2: 6% too high on 1 value (mark 10%). This met our marks."], "members": [{"member": "Hf0.5Zr0.5O2", "r²SCAN+rVV10": 1.78, "r²SCAN": 1.75, "PBEsol": 1.43, "LDA": 1.4, "HSE06": 2.41}, {"member": "HfO2", "r²SCAN+rVV10": 2.09, "r²SCAN": 2.08, "PBEsol": 1.72, "LDA": 1.67, "HSE06": 2.76}, {"member": "ZrO2", "r²SCAN+rVV10": 1.69, "r²SCAN": 1.67, "PBEsol": 1.35, "LDA": 1.32, "HSE06": 2.32}], "agreement": {"margin": 0.03, "all methods": {"on_each_member's_sign": {"agree": 3, "disagree": 0}, "on_each_pair's_order": {"agree": 3, "disagree": 0}}, "r²SCAN against r²SCAN+rVV10": {"on_each_member's_sign": {"agree": 3, "disagree": 0}, "on_each_pair's_order": {"agree": 3, "disagree": 0}, "mean_difference": -0.02, "mean_absolute_difference_as_percent_of_the_mean_size": 1.1, "mean_absolute_difference_in_changes_between_members_as_percent_of_their_mean_size": 5.0}, "PBEsol against r²SCAN+rVV10": {"on_each_member's_sign": {"agree": 3, "disagree": 0}, "on_each_pair's_order": {"agree": 3, "disagree": 0}, "mean_difference": -0.353, "mean_absolute_difference_as_percent_of_the_mean_size": 19.1, "mean_absolute_difference_in_changes_between_members_as_percent_of_their_mean_size": 7.5}, "LDA against r²SCAN+rVV10": {"on_each_member's_sign": {"agree": 3, "disagree": 0}, "on_each_pair's_order": {"agree": 3, "disagree": 0}, "mean_difference": -0.39, "mean_absolute_difference_as_percent_of_the_mean_size": 21.0, "mean_absolute_difference_in_changes_between_members_as_percent_of_their_mean_size": 12.5}, "HSE06 against r²SCAN+rVV10": {"on_each_member's_sign": {"agree": 3, "disagree": 0}, "on_each_pair's_order": {"agree": 3, "disagree": 0}, "mean_difference": 0.643, "mean_absolute_difference_as_percent_of_the_mean_size": 34.7, "mean_absolute_difference_in_changes_between_members_as_percent_of_their_mean_size": 10.0}}}, {"quantity": "the barrier to uniform reversal by the tetragonal structure, in meV per formula unit", "methods_and_checks": ["DFT, from structures that the learned potential PET-MAD proposed. Each semilocal functional has its own relaxations, and any other method is a single point on those of r²SCAN+rVV10. A film is a bulk cell, strained from its own composition's stress-free polar phase. A barrier is its top over the starting state, so it leaves out the larger climb from any lower structure on the way. Barriers have no measured values. The nearest checks against measurements follow, for r²SCAN+rVV10. The steepest slope of a uniform reversal's energy against its polarisation, on the route where it's least, against the coercive fields along c of (111) HfO2 films with Ce, Y or Zr: 7.7 times as large on 5 values (mark 50%). This missed our marks. Films switch by nuclei and moving walls."], "members": [{"member": "Hf0.5Zr0.5O2", "r²SCAN+rVV10": 61.1, "r²SCAN": 59.8, "PBEsol": 58.8, "LDA": 56.8, "HSE06": 58.0}, {"member": "HfO2", "r²SCAN+rVV10": 83.5, "r²SCAN": 82.1, "PBEsol": 78.7, "LDA": 78.1, "HSE06": 77.9}, {"member": "ZrO2", "r²SCAN+rVV10": 41.5, "r²SCAN": 39.9, "PBEsol": 41.7, "LDA": 39.4, "HSE06": 39.3}], "agreement": {"margin": 2.0, "all methods": {"on_each_member's_sign": {"agree": 3, "disagree": 0}, "on_each_pair's_order": {"agree": 3, "disagree": 0}}, "r²SCAN against r²SCAN+rVV10": {"on_each_member's_sign": {"agree": 3, "disagree": 0}, "on_each_pair's_order": {"agree": 3, "disagree": 0}, "mean_difference": -1.43, "mean_absolute_difference_as_percent_of_the_mean_size": 2.3, "mean_absolute_difference_in_changes_between_members_as_percent_of_their_mean_size": 0.7}, "PBEsol against r²SCAN+rVV10": {"on_each_member's_sign": {"agree": 3, "disagree": 0}, "on_each_pair's_order": {"agree": 3, "disagree": 0}, "mean_difference": -2.3, "mean_absolute_difference_as_percent_of_the_mean_size": 3.9, "mean_absolute_difference_in_changes_between_members_as_percent_of_their_mean_size": 11.9}, "LDA against r²SCAN+rVV10": {"on_each_member's_sign": {"agree": 3, "disagree": 0}, "on_each_pair's_order": {"agree": 3, "disagree": 0}, "mean_difference": -3.93, "mean_absolute_difference_as_percent_of_the_mean_size": 6.3, "mean_absolute_difference_in_changes_between_members_as_percent_of_their_mean_size": 7.9}, "HSE06 against r²SCAN+rVV10": {"on_each_member's_sign": {"agree": 3, "disagree": 0}, "on_each_pair's_order": {"agree": 3, "disagree": 0}, "mean_difference": -3.63, "mean_absolute_difference_as_percent_of_the_mean_size": 5.9, "mean_absolute_difference_in_changes_between_members_as_percent_of_their_mean_size": 8.1}}}, {"quantity": "the barrier to uniform reversal across the cation planes, in meV per formula unit", "methods_and_checks": ["DFT, from structures that the learned potential PET-MAD proposed. Each semilocal functional has its own relaxations, and any other method is a single point on those of r²SCAN+rVV10. A film is a bulk cell, strained from its own composition's stress-free polar phase. A barrier is its top over the starting state, so it leaves out the larger climb from any lower structure on the way. Barriers have no measured values. The nearest checks against measurements follow, for r²SCAN+rVV10. The steepest slope of a uniform reversal's energy against its polarisation, on the route where it's least, against the coercive fields along c of (111) HfO2 films with Ce, Y or Zr: 7.7 times as large on 5 values (mark 50%). This missed our marks. Films switch by nuclei and moving walls."], "members": [{"member": "Hf0.5Zr0.5O2", "r²SCAN+rVV10": 143.4, "r²SCAN": 156.9, "PBEsol": 146.0, "LDA": 142.4, "HSE06": 175.5}, {"member": "HfO2", "r²SCAN+rVV10": 163.5, "r²SCAN": 177.6, "PBEsol": 163.7, "LDA": 158.8, "HSE06": 192.9}, {"member": "ZrO2", "r²SCAN+rVV10": 125.1, "r²SCAN": 138.4, "PBEsol": 129.1, "LDA": 125.7, "HSE06": 159.5}], "agreement": {"margin": 2.0, "all methods": {"on_each_member's_sign": {"agree": 3, "disagree": 0}, "on_each_pair's_order": {"agree": 3, "disagree": 0}}, "r²SCAN against r²SCAN+rVV10": {"on_each_member's_sign": {"agree": 3, "disagree": 0}, "on_each_pair's_order": {"agree": 3, "disagree": 0}, "mean_difference": 13.6, "mean_absolute_difference_as_percent_of_the_mean_size": 9.5, "mean_absolute_difference_in_changes_between_members_as_percent_of_their_mean_size": 2.1}, "PBEsol against r²SCAN+rVV10": {"on_each_member's_sign": {"agree": 3, "disagree": 0}, "on_each_pair's_order": {"agree": 3, "disagree": 0}, "mean_difference": 2.27, "mean_absolute_difference_as_percent_of_the_mean_size": 1.6, "mean_absolute_difference_in_changes_between_members_as_percent_of_their_mean_size": 9.9}, "LDA against r²SCAN+rVV10": {"on_each_member's_sign": {"agree": 3, "disagree": 0}, "on_each_pair's_order": {"agree": 3, "disagree": 0}, "mean_difference": -1.7, "mean_absolute_difference_as_percent_of_the_mean_size": 1.5, "mean_absolute_difference_in_changes_between_members_as_percent_of_their_mean_size": 13.8}, "HSE06 against r²SCAN+rVV10": {"on_each_member's_sign": {"agree": 3, "disagree": 0}, "on_each_pair's_order": {"agree": 3, "disagree": 0}, "mean_difference": 32.0, "mean_absolute_difference_as_percent_of_the_mean_size": 22.2, "mean_absolute_difference_in_changes_between_members_as_percent_of_their_mean_size": 13.0}}}, {"quantity": "the barrier on the lowest free path found, in meV per formula unit", "methods_and_checks": ["DFT, from structures that the learned potential PET-MAD proposed. Each semilocal functional has its own relaxations, and any other method is a single point on those of r²SCAN+rVV10. A film is a bulk cell, strained from its own composition's stress-free polar phase. A barrier is its top over the starting state, so it leaves out the larger climb from any lower structure on the way. On a free path the rows of atoms needn't reverse in step, so its barrier depends on the cell's size. The main method is r²SCAN+rVV10. The other methods have only the saddle that is highest in the main one. Barriers have no measured values. The nearest checks against measurements follow, for r²SCAN+rVV10. The steepest slope of a uniform reversal's energy against its polarisation, on the route where it's least, against the coercive fields along c of (111) HfO2 films with Ce, Y or Zr: 7.7 times as large on 5 values (mark 50%). This missed our marks. Films switch by nuclei and moving walls."], "members": [{"member": "Hf0.5Zr0.5O2", "r²SCAN+rVV10": 58.9, "r²SCAN": 58.1, "PBEsol": 56.5, "LDA": 52.9, "HSE06": 56.6}, {"member": "HfO2", "r²SCAN+rVV10": 56.1, "r²SCAN": 56.3, "PBEsol": 52.2, "LDA": 55.2, "HSE06": 54.9}, {"member": "ZrO2", "note": "Its own record lists a doubt. In PBEsol and LDA no saddle was found near the free path's top, so it has no value there.", "r²SCAN+rVV10": 40.1, "r²SCAN": 38.8, "HSE06": 38.5}], "agreement": {"margin": 2.0, "all methods": {"on_each_member's_sign": {"agree": 3, "disagree": 0}, "on_each_pair's_order": {"agree": 2, "disagree": 1}}, "r²SCAN against r²SCAN+rVV10": {"on_each_member's_sign": {"agree": 3, "disagree": 0}, "on_each_pair's_order": {"agree": 2, "disagree": 0, "too_close_to_tell": 1}, "mean_difference": -0.633, "mean_absolute_difference_as_percent_of_the_mean_size": 1.5, "mean_absolute_difference_in_changes_between_members_as_percent_of_their_mean_size": 8.0}, "HSE06 against r²SCAN+rVV10": {"on_each_member's_sign": {"agree": 3, "disagree": 0}, "on_each_pair's_order": {"agree": 2, "disagree": 0, "too_close_to_tell": 1}, "mean_difference": -1.7, "mean_absolute_difference_as_percent_of_the_mean_size": 3.3, "mean_absolute_difference_in_changes_between_members_as_percent_of_their_mean_size": 5.9}, "PBEsol against r²SCAN+rVV10": {"on_each_member's_sign": {"agree": 2, "disagree": 0}, "on_each_pair's_order": {"agree": 1, "disagree": 0}, "mean_difference": -3.15, "mean_absolute_difference_as_percent_of_the_mean_size": 5.5, "mean_absolute_difference_in_changes_between_members_as_percent_of_their_mean_size": 53.6}, "LDA against r²SCAN+rVV10": {"on_each_member's_sign": {"agree": 2, "disagree": 0}, "on_each_pair's_order": {"agree": 0, "disagree": 1}, "mean_difference": -3.45, "mean_absolute_difference_as_percent_of_the_mean_size": 6.0, "mean_absolute_difference_in_changes_between_members_as_percent_of_their_mean_size": 182.1}}}, {"quantity": "the polarisation that reverses by the tetragonal structure, in μC/cm²", "methods_and_checks": ["DFT, from structures that the learned potential PET-MAD proposed. Each semilocal functional has its own relaxations, and any other method is a single point on those of r²SCAN+rVV10. A film is a bulk cell, strained from its own composition's stress-free polar phase. The nearest checks against measurements follow, for r²SCAN+rVV10. The polarisation by the tetragonal route, against spontaneous ones inferred from Y-doped HfO2 films: 12% off on 3 values (mark 20%). This met our marks. That polarisation, against √3 times the remanent one of (111) HfO2 films with Ce, Y or Zr: 2.1 times as large on 5 values (mark 20%); the changes are 46% off; 2 of 2 go the right way. This missed our marks. A remanent value counts only the part of a film that is polar and switches."], "members": [{"member": "Hf0.5Zr0.5O2", "r²SCAN+rVV10": 54.7, "r²SCAN": 52.6, "PBEsol": 55.3, "LDA": 57.7}, {"member": "HfO2", "r²SCAN+rVV10": 54.6, "r²SCAN": 52.7, "PBEsol": 55.1, "LDA": 57.6}, {"member": "ZrO2", "r²SCAN+rVV10": 54.6, "r²SCAN": 52.4, "PBEsol": 55.4, "LDA": 57.6}], "agreement": {"margin": 0.3, "all methods": {"on_each_member's_sign": {"agree": 3, "disagree": 0}, "on_each_pair's_order": {"agree": 0, "disagree": 0, "too_close_to_tell": 3}}, "r²SCAN against r²SCAN+rVV10": {"on_each_member's_sign": {"agree": 3, "disagree": 0}, "on_each_pair's_order": {"agree": 0, "disagree": 0, "too_close_to_tell": 3}, "mean_difference": -2.07, "mean_absolute_difference_as_percent_of_the_mean_size": 3.8, "mean_absolute_difference_in_changes_between_members_as_percent_of_their_mean_size": null}, "PBEsol against r²SCAN+rVV10": {"on_each_member's_sign": {"agree": 3, "disagree": 0}, "on_each_pair's_order": {"agree": 0, "disagree": 0, "too_close_to_tell": 3}, "mean_difference": 0.633, "mean_absolute_difference_as_percent_of_the_mean_size": 1.2, "mean_absolute_difference_in_changes_between_members_as_percent_of_their_mean_size": null}, "LDA against r²SCAN+rVV10": {"on_each_member's_sign": {"agree": 3, "disagree": 0}, "on_each_pair's_order": {"agree": 0, "disagree": 0, "too_close_to_tell": 3}, "mean_difference": 3.0, "mean_absolute_difference_as_percent_of_the_mean_size": 5.5, "mean_absolute_difference_in_changes_between_members_as_percent_of_their_mean_size": null}}}, {"quantity": "the polarisation that reverses across the cation planes, in μC/cm²", "methods_and_checks": ["DFT, from structures that the learned potential PET-MAD proposed. Each semilocal functional has its own relaxations, and any other method is a single point on those of r²SCAN+rVV10. A film is a bulk cell, strained from its own composition's stress-free polar phase. The nearest checks against measurements follow, for r²SCAN+rVV10. The polarisation by the tetragonal route, against spontaneous ones inferred from Y-doped HfO2 films: 12% off on 3 values (mark 20%). This met our marks. That polarisation, against √3 times the remanent one of (111) HfO2 films with Ce, Y or Zr: 2.1 times as large on 5 values (mark 20%); the changes are 46% off; 2 of 2 go the right way. This missed our marks. A remanent value counts only the part of a film that is polar and switches."], "members": [{"member": "Hf0.5Zr0.5O2", "r²SCAN+rVV10": 66.3, "r²SCAN": 67.9, "PBEsol": 66.1, "LDA": 65.7}, {"member": "HfO2", "r²SCAN+rVV10": 67.5, "r²SCAN": 68.8, "PBEsol": 67.1, "LDA": 66.6}, {"member": "ZrO2", "r²SCAN+rVV10": 65.4, "r²SCAN": 67.1, "PBEsol": 65.2, "LDA": 64.9}], "agreement": {"margin": 0.3, "all methods": {"on_each_member's_sign": {"agree": 3, "disagree": 0}, "on_each_pair's_order": {"agree": 3, "disagree": 0}}, "r²SCAN against r²SCAN+rVV10": {"on_each_member's_sign": {"agree": 3, "disagree": 0}, "on_each_pair's_order": {"agree": 3, "disagree": 0}, "mean_difference": 1.53, "mean_absolute_difference_as_percent_of_the_mean_size": 2.3, "mean_absolute_difference_in_changes_between_members_as_percent_of_their_mean_size": 19.0}, "PBEsol against r²SCAN+rVV10": {"on_each_member's_sign": {"agree": 3, "disagree": 0}, "on_each_pair's_order": {"agree": 3, "disagree": 0}, "mean_difference": -0.267, "mean_absolute_difference_as_percent_of_the_mean_size": 0.4, "mean_absolute_difference_in_changes_between_members_as_percent_of_their_mean_size": 9.5}, "LDA against r²SCAN+rVV10": {"on_each_member's_sign": {"agree": 3, "disagree": 0}, "on_each_pair's_order": {"agree": 3, "disagree": 0}, "mean_difference": -0.667, "mean_absolute_difference_as_percent_of_the_mean_size": 1.0, "mean_absolute_difference_in_changes_between_members_as_percent_of_their_mean_size": 19.0}}}]}